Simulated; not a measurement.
{"material": "GaN with Mg on 16.7% of the cation sites and Ti on 16.7% of the cation sites, as a (0001) film at +2% biaxial strain", "series": ["GaN with n Mg on cation sites and n Ti on cation sites, in a cell of 48 formula units, as a film at +2% strain: the number n changes", "GaN with 8 Mg on cation sites and 8 Ti on cation sites, in a cell of 48 formula units, as a film: the strain changes", "GaN with 8 X on cation sites and 8 Ti on cation sites, in a cell of 48 formula units, as a film at +2% strain: the element X changes", "GaN with 8 Mg on cation sites and 8 X on cation sites, in a cell of 48 formula units, as a film at +2% strain: the element X changes"], "method": "Plane-wave PAW DFT in our DFT code, with static nuclei, in a neutral periodic cell of 48 formula units, Ga32Mg8Ti8N48. Structures were searched with the learned potential PET-MAD, which also proposed the steps, and relaxed on r²SCAN+rVV10's forces at the k-point (¼, ¼, ¼). Values in r²SCAN, PBEsol and LDA are each relaxed again in that functional, on its own lattice, and HSE06's are single points on the r²SCAN+rVV10 structures. Energies, gaps and charges are taken on four k-points that include Γ, after a search for lower electronic states, which also tries spin in the main method, and in the others if the gap is narrow. A gap is between the last filled and the first empty level there, a defect's included. The smooth cutoff is centred at 570 eV, or 510 eV in HSE06. The film is a bulk cell with no surfaces, whose plane is held at this strain from the same composition's stress-free wurtzite phase (positive is tensile). Its height is free. The cations are in one fixed quasi-random arrangement. Coordinations are Hoppe's effective ones, with their weighted bond lengths. The dopants' and vacancies' sites aren't searched again in the reversed state, so it can differ in energy. Uniform reversal is a climbing elastic band on which the columns of atoms along c are held in step. The atoms are otherwise free. A barrier is its top over the starting state. That top wasn't tested for a second unstable direction, so a lower way may lie beside it. The polarisation is half the charge that a reversal moves along c, by Berry phases. Those phases, and the images' and the reversed state's energies, are at (¼, ¼, ¼). The steepest slope is the field along c at which the band's own path would run downhill throughout. Nothing is relaxed in a field, so it only estimates the intrinsic coercive field. Real films switch by nuclei and moving walls, at lower fields. The free path holds no atoms, and its barrier depends on the cell's size. It was searched with PET-MAD, on which its way between the saddles rests. The other methods have only the saddle that is highest in the main one.", "known_errors": ["The checks against measurements give mean differences, for r²SCAN+rVV10 unless another method is named. Our marks were set beforehand. A value's is in brackets, and changes between compositions or stresses have to be within 50% of their size, with 80% going the right way.", "The polarisation, against the remanent one of AlScN, AlBN, AlYN, AlGdN, GaScN and ZnMgO films: 7% off on 15 values (mark 10%); the changes are 37% off; 6 of 6 go the right way. This met our marks.", "The steepest slope of a uniform reversal's energy against its polarisation, in stress-free cells, against alloy films' coercive fields: 4.0 times as large on 9 values (mark 50%). This missed our marks. In clamped AlScN it's 6 times. Films switch by nuclei and moving walls.", "That slope's relative changes, against those of coercive fields: the changes are 39% off; 12 of 14 go the right way. This met our marks.", "Barriers have no measured values. Other dopants weren't checked, nor the effects of vacancies.", "VASP's r²SCAN+rVV10 differs by 1% on 6 barriers (of 228 meV per formula unit on average).", "In undoped crystals, on 24 barriers (of 409 meV per formula unit on average), the differences from the RPA are 3% for r²SCAN+rVV10, 4% for r²SCAN, 8% for PBEsol, 4% for LDA and 2% for HSE06.", "The free path is searched twice, the second time harder, and the lower sound one is kept. ", "Our DFT code warns that the Berry phases' mesh is coarse, but 2×2×4 k-points changed 7 polarisations by 0.2% at most.", "Another quasi-random arrangement of the dopants changed 12 uniform barriers by 4% on average, and 19 meV per formula unit at most."], "starting_state": {"r²SCAN+rVV10": {"a_A": 3.293, "c_A": 5.095, "c_over_a": 1.547, "mean_u": 0.3876, "least_and_most_buckling_of_a_column_A": [0.47, 0.63], "volume_per_cation_site_A3": 23.93, "by_element": {"Ga": {"coordination": 3.9, "bond_A": 1.964, "bader_charge_e": 1.65}, "Mg": {"coordination": 3.9, "bond_A": 2.077, "bader_charge_e": 1.7}, "Ti": {"coordination": 3.9, "bond_A": 1.937, "bader_charge_e": 2.04}, "N": {"coordination": 3.9, "bond_A": 1.973, "bader_charge_e": -1.72}}, "mean_stress_in_the_plane_GPa": 6.5}, "gap_eV": {"r²SCAN+rVV10": 1.92, "HSE06": 2.82}}, "uniform_reversal": {"by the layered hexagonal structure": {"motion": "Each buckled layer flattens, and buckles the other way.", "barrier_meV_per_formula_unit": {"r²SCAN+rVV10": 266.7, "r²SCAN": 274.0, "PBEsol": 250.0, "LDA": 254.7, "HSE06": 279.7}, "polarisation_uC_per_cm2": {"r²SCAN+rVV10": 118.8, "r²SCAN": 118.8, "PBEsol": 118.6, "LDA": 120.5}, "steepest_slope_as_a_field_there_and_back_MV_per_cm": {"r²SCAN+rVV10": [21.3, 21.4], "r²SCAN": [21.6, 21.8], "PBEsol": [19.9, 20.1], "LDA": [20.6, 20.8]}, "reversed_state's_energy_meV_per_formula_unit": {"r²SCAN+rVV10": 1.1, "r²SCAN": 1.2, "PBEsol": 0.7, "LDA": 0.6}, "r²SCAN+rVV10": {"anions'_mean_travel_against_the_cations_A": 1.146, "effective_charge_of_an_anion_over_that_travel_e": -3.1, "images": {"charge_switched_uC_per_cm2": [0.0, 7.3, 19.4, 37.9, 62.0, 89.5, 119.2, 147.5, 174.9, 199.7, 218.5, 230.4, 237.7], "energy_meV_per_formula_unit": [0.0, 12.8, 49.3, 107.4, 179.3, 241.5, 266.7, 243.9, 183.5, 109.7, 50.3, 13.9, 1.1], "largest_force_left_eV_per_A": 0.05}}, "top": {"r²SCAN+rVV10": {"a_A": 3.293, "c_A": 4.657, "c_over_a": 1.414, "mean_u": 0.5008, "least_and_most_buckling_of_a_column_A": [-0.02, 0.0], "volume_per_cation_site_A3": 21.87, "by_element": {"Ga": {"coordination": 3.4, "bond_A": 1.91, "bader_charge_e": 1.7}, "Mg": {"coordination": 4.0, "bond_A": 2.036, "bader_charge_e": 1.71}, "Ti": {"coordination": 3.9, "bond_A": 1.93, "bader_charge_e": 2.05}, "N": {"coordination": 3.6, "bond_A": 1.93, "bader_charge_e": -1.76}}, "mean_stress_in_the_plane_GPa": -11.1}, "gap_eV": {"r²SCAN+rVV10": 1.22, "HSE06": 2.08}}}}, "lowest_free_path_found": {"search": "PET-MAD relaxed 10 paths, towards 1 reversed state. The one that was kept, by its r²SCAN+rVV10 top, began as the route by the layered hexagonal structure, taken by single columns. It has 17 high summits in PET-MAD, of which r²SCAN+rVV10 refined 1.", "barrier_meV_per_formula_unit": {"r²SCAN+rVV10": 76.5, "r²SCAN": 72.6, "PBEsol": 71.1, "LDA": 75.7, "HSE06": 70.6}, "r²SCAN+rVV10": {"barrier_eV_per_cell": 3.67, "barrier_over_the_lowest_uniform_one": 0.29, "columns_at_the_top": {"under a fifth of the way": 8, "on their way": 1, "over four fifths of the way": 15}}, "top": {"r²SCAN+rVV10": {"a_A": 3.293, "c_A": 5.152, "c_over_a": 1.564, "mean_u": 0.5355, "least_and_most_buckling_of_a_column_A": [-0.66, 0.64], "volume_per_cation_site_A3": 24.2, "by_element": {"Ga": {"coordination": 3.9, "bond_A": 1.955, "bader_charge_e": 1.65}, "Mg": {"coordination": 3.9, "bond_A": 2.077, "bader_charge_e": 1.7}, "Ti": {"coordination": 3.9, "bond_A": 1.933, "bader_charge_e": 2.04}, "N": {"coordination": 3.8, "bond_A": 1.966, "bader_charge_e": -1.73}}, "mean_stress_in_the_plane_GPa": 5.0}, "gap_eV": {"r²SCAN+rVV10": 1.95, "HSE06": 2.83}}}, "changes": {"from": "GaN with Mg on 16.7% of the cation sites and Ti on 16.7% of the cation sites, as a (0001) film at 0% biaxial strain", "the barrier to uniform reversal by the layered hexagonal structure, in meV per formula unit": {"r²SCAN+rVV10": -106.6, "r²SCAN": -101.7, "PBEsol": -101.8, "LDA": -108.5, "HSE06": -102.6, "methods_agree_on_the_sign": "yes"}, "the barrier on the lowest free path found, in meV per formula unit": {"r²SCAN+rVV10": -18.7, "r²SCAN": -18.4, "PBEsol": -17.4, "LDA": -18.3, "HSE06": -18.6, "methods_agree_on_the_sign": "yes"}, "the polarisation that reverses by the layered hexagonal structure, in μC/cm²": {"r²SCAN+rVV10": -8.5, "r²SCAN": -8.1, "PBEsol": -8.4, "LDA": -8.9, "methods_agree_on_the_sign": "yes"}}, "r²SCAN+rVV10_structure_at_the_top_by_the_layered_hexagonal_structure": {"cell_A": [[9.88, 0.0, 0.0], [0.0, 11.409, 0.0], [0.0, 0.0, 9.314]], "fractional_positions": {"Ga": "0.0018 0.0058 0.9726; 0.1706 0.2504 0.9775; 0.0032 0.1638 0.2233; 0.9931 0.9997 0.4705; 0.1671 0.2496 0.4659; 0.0021 0.1686 0.7198; 0.1604 0.4156 0.7172; 0.9952 0.6721 0.2189; 0.1678 0.9192 0.2210; 0.9964 0.5004 0.4616; 0.9950 0.6660 0.7244; 0.1657 0.9196 0.7229; 0.3348 0.1633 0.2321; 0.4978 0.4111 0.2237; 0.5013 0.2480 0.4908; 0.3323 0.5023 0.9559; 0.5037 0.7468 0.9546; 0.5000 0.9184 0.2101; 0.5101 0.7531 0.4898; 0.5023 0.9187 0.7330; 0.8351 0.2473 0.9675; 0.6624 0.1658 0.2171; 0.6675 0.9975 0.4683; 0.8318 0.2460 0.4759; 0.6689 0.1632 0.7275; 0.8372 0.4147 0.7204; 0.6632 0.4962 0.9561; 0.8322 0.9211 0.1987; 0.6683 0.4996 0.4879; 0.8278 0.7554 0.4731; 0.6764 0.6682 0.7294; 0.8342 0.9207 0.7444", "Mg": "0.1705 0.4162 0.2247; 0.3344 0.9991 0.9676; 0.3366 0.9974 0.4761; 0.3297 0.1638 0.7109; 0.5003 0.4180 0.7201; 0.3362 0.6711 0.7199; 0.6649 0.0013 0.9750; 0.8311 0.7526 0.9690", "Ti": "0.0016 0.4990 0.9830; 0.1660 0.7519 0.9627; 0.1612 0.7516 0.4810; 0.4973 0.2505 0.9519; 0.3383 0.6673 0.2259; 0.3328 0.4999 0.4859; 0.8286 0.4118 0.2223; 0.6666 0.6637 0.2143", "N": "0.0007 0.9982 0.2251; 0.1676 0.2439 0.2219; 0.9988 0.1669 0.4691; 0.1622 0.4206 0.4645; 0.0011 0.0030 0.7188; 0.1589 0.2557 0.7220; 0.0025 0.1709 0.9747; 0.1685 0.4203 0.9774; 0.9910 0.5047 0.2091; 0.1652 0.7488 0.2229; 0.9936 0.6657 0.4678; 0.1552 0.9088 0.4697; 0.9972 0.5014 0.7351; 0.1581 0.7509 0.7217; 0.0061 0.6631 0.9753; 0.1579 0.9106 0.9745; 0.3321 0.9979 0.2226; 0.4986 0.2495 0.2135; 0.3346 0.1740 0.4720; 0.5015 0.4173 0.4755; 0.3326 0.9897 0.7211; 0.5079 0.2470 0.7330; 0.3354 0.1733 0.9723; 0.4946 0.4204 0.9688; 0.3433 0.5067 0.2378; 0.5035 0.7476 0.2247; 0.3360 0.6713 0.4648; 0.5086 0.9113 0.4645; 0.3227 0.5000 0.7033; 0.5136 0.7491 0.7220; 0.3343 0.6664 0.9819; 0.5011 0.9049 0.9791; 0.6671 0.0015 0.2232; 0.8337 0.2476 0.2219; 0.6663 0.1668 0.4692; 0.8337 0.4149 0.4599; 0.6688 0.0001 0.7202; 0.8340 0.2511 0.7225; 0.6675 0.1754 0.9762; 0.8317 0.4156 0.9849; 0.6646 0.4932 0.2236; 0.8296 0.7526 0.2191; 0.6692 0.6622 0.4564; 0.8326 0.9165 0.4716; 0.6782 0.5037 0.7217; 0.8360 0.7528 0.7237; 0.6621 0.6574 0.9885; 0.8422 0.9233 0.9716"}}, "run_times": ["one route's r²SCAN+rVV10 relaxations and elastic bands in our DFT code, with starts and steps from PET-MAD (96 atoms): 796 s on 8 vCPUs (AMD EPYC 9755).", "a search for paths with PET-MAD, and its r²SCAN+rVV10 saddles in our DFT code, 2 runs (96 atoms): 2,585 to 6,305 s each on 16 vCPUs (AMD EPYC 9755).", "r²SCAN+rVV10 single points in our DFT code, with a search for lower electronic states and Bader charges (96 atoms): 815 s on 8 vCPUs (AMD EPYC 9755).", "the phases, bands and saddle relaxed again in r²SCAN, in our DFT code, with steps from PET-MAD (96 atoms): 530 s on 8 vCPUs (AMD EPYC 9755).", "r²SCAN single points in our DFT code, with a search for lower electronic states (96 atoms): 318 s on 8 vCPUs (AMD EPYC 9755).", "the phases, bands and saddle relaxed again in PBEsol, in our DFT code, with steps from PET-MAD (96 atoms): 408 s on 8 vCPUs (AMD EPYC 9755).", "PBEsol single points in our DFT code, with a search for lower electronic states (96 atoms): 99 s on 8 vCPUs (AMD EPYC 9755).", "the phases, bands and saddle relaxed again in LDA, in our DFT code, with steps from PET-MAD (96 atoms): 400 s on 8 vCPUs (AMD EPYC 9755).", "LDA single points in our DFT code, with a search for lower electronic states (96 atoms): 79 s on 8 vCPUs (AMD EPYC 9755).", "HSE06 single points in our DFT code, with a search for lower electronic states (96 atoms): 77 s on one H100.", "r²SCAN+rVV10 single points in our DFT code, with a search for lower electronic states and Berry phases (96 atoms): 603 s on 8 vCPUs (AMD EPYC 9755).", "r²SCAN single points in our DFT code, with a search for lower electronic states and Berry phases (96 atoms): 754 s on 8 vCPUs (AMD EPYC 9755).", "PBEsol single points in our DFT code, with a search for lower electronic states and Berry phases (96 atoms): 205 s on 8 vCPUs (AMD EPYC 9755).", "LDA single points in our DFT code, with a search for lower electronic states and Berry phases (96 atoms): 160 s on 8 vCPUs (AMD EPYC 9755)."]}